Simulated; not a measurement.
{"material": "amorphous Ge₄₃Te₅₇", "nominal_atomic_percent": {"Ge": 43.0, "Te": 57.0}, "how_its_cells_were_made": "A learned potential (a NEP) cooled 6 melts of about 100 atoms (starting temperature 1200 K) at 0.7 to 6.3 K/ps, under 0.3 GPa, and another, PET-MAD, annealed them. VASP, in r²SCAN+rVV10 without spin, then relaxed each glass's atoms and volume at 0 K. The melts were cooled under a load, which was chosen to bring six trial glasses near their measured densities. So fast a quench leaves more disorder than a real glass has, and the composition may really crystallise or unmix.", "cell": "Number 1 of 4. One cell's values scatter about the glass's.", "atoms_in_the_cell": {"Ge": 43, "Te": 57}, "structure": {"method": "A learned potential's quench, last relaxed in r²SCAN+rVV10 by our DFT code.", "cubic_cell_side_angstrom": 14.633, "positions_angstrom": {"Ge": [[4.31, 6.44, 9.13], [9.61, 13.99, 7.32], [10.87, 7.63, 0.31], [6.5, 9.51, 8.01], [11.47, 0.71, 3.66], [1.04, 9.1, 6.67], [6.5, 7.95, 2.49], [1.12, 7.78, 12.21], [11.16, 6.6, 7.1], [0.54, 0.35, 5.0], [11.93, 2.5, 9.32], [13.53, 8.02, 3.76], [11.65, 12.56, 12.64], [5.8, 11.43, 1.83], [13.64, 12.89, 1.63], [12.71, 9.37, 14.3], [10.6, 4.11, 12.77], [9.78, 11.9, 1.76], [9.09, 3.14, 6.3], [8.36, 1.6, 9.99], [7.63, 14.37, 3.86], [13.75, 4.62, 6.12], [3.28, 10.38, 7.09], [14.59, 1.44, 1.21], [14.14, 5.51, 0.05], [13.49, 9.93, 7.77], [10.93, 0.35, 12.71], [8.21, 5.07, 13.42], [8.94, 5.49, 2.65], [3.52, 9.89, 4.06], [6.77, 1.28, 11.95], [3.25, 9.74, 9.6], [4.18, 2.49, 8.29], [1.99, 14.24, 8.96], [3.43, 9.08, 0.5], [8.99, 9.55, 7.5], [3.56, 14.0, 13.23], [3.85, 4.46, 12.26], [0.31, 2.36, 6.48], [11.53, 11.37, 10.36], [2.85, 2.74, 13.79], [5.17, 5.02, 5.15], [7.84, 12.73, 9.18]], "Te": [[12.3, 12.34, 8.05], [5.61, 8.78, 10.43], [3.56, 6.95, 13.06], [0.47, 10.18, 4.31], [0.15, 7.91, 0.82], [6.0, 4.43, 7.69], [1.35, 3.87, 1.15], [3.66, 7.49, 2.69], [13.09, 2.69, 3.18], [5.67, 12.02, 7.61], [11.3, 1.67, 6.79], [11.23, 14.2, 1.27], [13.04, 9.22, 10.27], [0.8, 6.55, 5.27], [3.18, 11.65, 1.91], [2.26, 13.56, 6.42], [1.64, 7.61, 9.48], [8.77, 1.37, 13.78], [11.81, 8.89, 5.95], [9.0, 2.04, 3.65], [8.95, 7.04, 8.36], [9.09, 7.52, 12.85], [6.13, 9.7, 14.57], [13.04, 5.44, 8.54], [14.05, 12.41, 13.57], [14.49, 5.29, 12.07], [2.7, 3.29, 6.17], [0.63, 12.17, 9.94], [13.03, 13.48, 4.79], [9.01, 10.45, 10.1], [12.65, 2.33, 12.78], [5.91, 2.86, 3.55], [9.14, 12.62, 5.02], [7.44, 1.09, 7.56], [12.29, 10.54, 2.11], [11.58, 5.09, 0.86], [1.98, 0.6, 2.84], [6.39, 10.28, 4.08], [7.47, 6.4, 4.73], [6.43, 4.37, 11.54], [9.61, 3.89, 10.03], [6.78, 5.25, 0.94], [4.72, 1.31, 0.23], [6.64, 13.05, 11.63], [9.54, 8.13, 2.5], [1.32, 0.88, 12.8], [2.65, 3.99, 10.01], [4.67, 8.04, 6.7], [11.69, 6.45, 11.86], [11.34, 5.06, 4.98], [4.46, 14.6, 10.56], [9.61, 11.35, 13.7], [2.55, 11.19, 11.67], [7.22, 13.59, 1.34], [10.49, 0.09, 10.15], [5.3, 0.48, 4.84], [0.14, 1.57, 9.0]]}}, "density": {"method": "The volume that VASP's r²SCAN+rVV10 gave after the learned potential's quench.", "known_error": "It was about 4% under the measured density in 32 chalcogenide glasses and films.", "g_per_cm3": 5.51}, "thermal_conductivity": {"method": "Calculated by the harmonic theory of Allen and Feldman, in r²SCAN+rVV10 without spin, by our plane-wave PAW DFT code. That relaxed the cell's atoms again at its volume, to 0.003 eV/Å, and found its force constants by perturbation theory, at 300 eV and Γ. They were interpolated to 4×4×4 wavevectors. The long-ranged forces of the Born charges are left out in this cell, where the filled and empty levels at that k-point, which may be a defect's, lie within 0.5 eV, and the levels there are smeared by 0.05 eV. A mode's diffusivity sums its couplings to the others by the heat flux, and we gave that sum's delta function a Gaussian's standard deviation of 0.31 meV, which is four spacings of the lower half of the modes. The modes have Bose–Einstein statistics, and the structure is frozen at every temperature. Anharmonicity, the long free paths of sound waves, any electrons' heat and a film's interfaces are left out.", "known_error": "It usually reads low, and it failed its check on changes. For about 35 chalcogenide glasses and films at room temperature, it gave a median of about 0.75 of the measured value, and 0.6 to 1.15 for eight in ten. Most bulk selenides read about 0.7, as did Ge₂Sb₂Te₅, the best-measured film, while one laboratory's films and two Te-rich glasses mostly read high. It followed the changes among bulk Ge–Ga–Se glasses, but among like tellurides it did worse than assuming none. Other temperatures are unchecked, and many such glasses soften or crystallise below 600 K.", "at_300_k_w_per_m_k": 0.154, "along_x_y_and_z_at_300_k_w_per_m_k": [0.166, 0.146, 0.15], "by_temperature_w_per_m_k": {"100 K": 0.144, "150 K": 0.15, "200 K": 0.153, "250 K": 0.154, "300 K": 0.154, "400 K": 0.155, "500 K": 0.155, "600 K": 0.155}}, "notes_on_the_results": {"remarks": ["3 of the 6 melts showed Bragg peaks at first, and ended amorphous only when cooled again, faster.", "2 of the 6 melts ended with crystallites or stacked layers, and are left out."]}, "run_times": ["r²SCAN+rVV10 relaxation, perturbation theory and Allen–Feldman sums in our DFT code (100 atoms): 1,000 s on 16 vCPUs (AMD EPYC)."]}